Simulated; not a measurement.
{"formula": "In3AsSe6", "space_group": "P-1", "property": "point defect", "of": {"defect": "interstitial H"}, "method": {"name": "r²SCAN+rVV10 supercell at one k-point, searched from several starting structures in PBEsol, corrected for its size, and set against HSE06's band edges", "program": "VASP 6.6.1, with our DFT code for the band edges and the permittivity, and pydefect 0.10.1 for the correction", "known_error": "Hydrogen's levels were 0.07 eV from measured ones on average in eight semiconductors; formation energies were 0.5 eV off for Schottky and Frenkel pairs, nearly all in halides, and a like calculation of neutral oxygen vacancies was 0.8 eV off."}, "notes": ["Charges from +1 to −1 were calculated, in a supercell of 60 atoms whose images lie 12.1 Å apart. There, at one mean-value k-point, away from Γ, VASP relaxed eleven defect structures with PBEsol, and then, with r²SCAN+rVV10, the best at each charge that the defect held. A relaxation stops, often at its first step in the second functional, once it is predicted to gain under 4 meV more in the first or 8 meV in the second, and that gain is counted. One that runs out of steps may have up to 50 meV left. The size correction (after Kumagai and Oba) uses a static permittivity of 13.2 to 18.9 by axis.", "H₂ is taken as no richer than at 1000 K and 1 bar, and all else is at 0 K.", "Only its likeliest places were calculated, so a lower one may have been missed. Only the nearest neighbours are listed, so longer bonds may be left out."], "caution": "The crystal's structure or ground state is in some doubt; see the notes after the results.", "structure": {"cell": {"a": 4.043, "b": 11.41, "c": 12.851, "alpha": 108.5, "beta": 92.4, "gamma": 102.27}, "sites": [["In", "2i", 0.0411, 0.1721, 0.1185], ["In", "2i", 0.2369, 0.6769, 0.2775], ["In", "2i", 0.347, 0.6409, 0.6429], ["As", "2i", 0.1261, 0.0899, 0.7663], ["Se", "2i", 0.0459, 0.192, 0.3383], ["Se", "2i", 0.2651, 0.5461, 0.4054], ["Se", "2i", 0.2572, 0.9506, 0.0939], ["Se", "2i", 0.2898, 0.3358, 0.8579], ["Se", "2i", 0.2704, 0.9144, 0.3806], ["Se", "2i", 0.3694, 0.6657, 0.8599]], "relaxed_in": "r²SCAN+rVV10", "starting_structure": "a calculated one from the Alexandria database"}, "values": {"host_band_gap_eV": 1.41, "stable_charges": [1, -1], "transition_levels": [{"charges": "+1/-1", "above_valence_band_eV": 1.15, "below_conduction_band_eV": 0.26}], "formation_energy_with_fermi_level_at_valence_band_top_eV": {"+1": 0.34, "-1": 2.64}, "formation_energy_with_fermi_level_in_mid_gap_eV": 1.04, "growth_for_these_energies": {"favours_the_defect": "most", "chemical_potentials_from_elements_at_0_K_eV": {"H": -0.71}, "in_equilibrium_with": ["H₂ gas at 1000 K and 1 bar"]}}, "ground_state": {"method": "r²SCAN+rVV10", "program": "our DFT code", "energy_above_hull_meV_per_atom": 35, "magnetic_order": "none"}, "notes_on_the_results": {"notes": ["Aligned by the mean electrostatic potential, HSE06's valence-band top lies 0.20 eV below r²SCAN+rVV10's, and its conduction-band bottom 0.18 eV above r²SCAN+rVV10's, whose gap is 1.04 eV with the supercell's settings. Unless it is said below, a deep level stays put while those edges move, so its depth changes by that edge's shift.", "The level (+1/−1) takes more than one electron at once (negative U), and there the charge 0 lies 0.25 eV higher by a hydrogen-like estimate.", "At a charge of +1, it has 1 Se at 1.51 Å. At a charge of −1, it has 1 As at 1.53 Å, and one Se atom has moved 1.2 Å away from it.", "The remaining notes are on the crystal's structure and ground state.", "The crystal's relaxation moved far from the starting structure.", "The crystal's strongest bonds, judged by their lengths, formed layers before its relaxation, and now form a three-dimensional network.", "At its size, the gap in r²SCAN+rVV10 is typically 20 to 40% too narrow, by our tests, and can be under half the real one."]}, "run_times": {"this_property": ["Our DFT code, r²SCAN single point, 2 runs (20 atoms): 23 s (20 k-points) and 40 s (90 k-points) on 4 vCPUs.", "Our DFT code, r²SCAN single point with band energies, 3 runs (20 atoms, 20 k-points): from 16 s (bands at 30 k-points) to 25 s (bands at 75 k-points) on 16 vCPUs, summing to 66 s.", "Our DFT code, r²SCAN single point with band energies, 2 runs (20 atoms): 33 s (48 k-points, bands at 4 k-points) and 1.9 min (20 k-points, bands at 61 k-points) on 4 vCPUs.", "Our DFT code, HSE06 single point with band energies (20 atoms, 24 k-points, bands at 6 k-points): 3.7 min on 32 vCPUs (AMD EPYC).", "Our DFT code, r²SCAN DFPT Γ-point phonons, permittivity and Born charges with their ground state (20 atoms, 32 k-points, further k-points of its own for the field's response): 5.3 min on 16 vCPUs (Intel Xeon).", "pydefect, finite-size charge corrections, 13 runs: 2 to 3 s each on 4 vCPUs (Intel Xeon), summing to 28 s.", "Its runs, timed or not, include those on the perfect crystal, and any on an element, but not those behind its hull of competing phases."]}}